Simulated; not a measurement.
{"reaction": "In(nacnac) → In + nacnac", "what": "Loss of nacnac from (N,N'-dimethyl-2,4-pentanediiminato)indium as a radical, in the gas", "ligands": {"nacnac": "N,N'-dimethyl-2,4-pentanediiminato"}, "about": "Each species is calculated as one uncharged molecule in vacuum, in its lowest form found, whatever its form in a real solid, liquid or vapour. Molecules are chosen to fill series, and some have never been made.", "series": ["Loss of nacnac from M(nacnac) as a radical, in the gas", "Loss of X from InX as a radical, in the gas"], "method": {"program": "The DFT code, in Gaussian basis sets, with all electrons and scalar relativity (X2C).", "structures": "Shapes, conformers and spins were searched with the learned potential OrbMol-v2. The lowest few of each spin were then relaxed in PBE0-D3(BJ), which also gave the harmonic vibrations. That used x2c-TZVPPall on C and H, and the energies' basis on other atoms.", "energies": "Single points on those structures, each with a search for lower electronic states, in x2c-TZVPPall (quadruple zeta from K on) with added diffuse functions, and with no counterpoise correction. Open shells are unrestricted, and so is a singlet where that lowers it. Each species has the spin that is lowest in ωB97M-V, which is the main method. ωB97M(2) is a double hybrid.", "CCSD(T)": "On restricted Hartree–Fock orbitals, in x2c-TZVPPall, plus MP2's change on going to x2c-QZVPPall with added diffuse functions. Hf to Hg instead have cc-pwCVTZ-PP and cc-pwCVQZ-PP, with core potentials. The valence is correlated, with any shells just under it, and the rest is frozen. It isn't extrapolated to a complete basis.", "thermal_terms": "An ideal gas at 1 bar, of rigid rotors with PBE0-D3(BJ)'s unscaled harmonic vibrations. The entropy of modes under about 100 cm⁻¹ is damped by Grimme's formula. Only one conformer counts, so entropies and free energies of floppy molecules are rough. All the methods share these terms, and the spin–orbit shift.", "charges_and_bond_orders": "Intrinsic charges and spin populations come from the DFT code's own form of intrinsic atomic orbitals, and bond orders are Wiberg–Mayer indices in similar orbitals.", "spin_orbit_coupling": "Only degenerate radicals' first-order lowering is counted, from their PBE0 orbitals, or for a free atom from the DFT code's built-in PBE atom."}, "check_against_measurements": "This reaction counts as unchecked, as the check had too few cases like it. On 36 measured main-group bond enthalpies (nearly all to H, halogens or alkyls, and none of them to Ga or In), ωB97M-V is off by a mean of 10 kJ/mol (3.1%), and passes the marks that were set beforehand.", "check_of_the_search": "Of 139 random reactions that were searched again, with 2.5 times the effort and other random starts, 0 of 263 species and 2 of 32 saddles came out over 4 kJ/mol lower. The largest fall in a barrier was 41 kJ/mol (13%). The reaction enthalpies moved by a mean of 0.1 kJ/mol (0.04%). That leaves out 1 whose repeat hadn't ended.", "doubts": ["In has a degenerate ground state, whose spin–orbit lowering (about 19 kJ/mol to first order) is treated only roughly, and may be missed in part or wholly. Every method shares that error."], "products_less_reactants": {"enthalpy_at_298_K_kJ_per_mol": {"ωB97M-V": 324.2, "PBE0-D3(BJ)": 321.7, "r²SCAN-D4": 324.9, "ωB97M(2)": 338.0, "CCSD(T)": 328.9}, "agreement": "The 5 values agree on its sign. They span 16 kJ/mol, or 5% of ωB97M-V's.", "its_parts_kJ_per_mol": {"ωB97M-V electronic energy": 350.0, "spin–orbit shift": -18.9, "PBE0-D3(BJ) zero-point energy": -10.7, "heating to 298 K": 3.8}, "PBE0-D3(BJ)_entropy_at_298_K_J_per_mol_K": 160, "ωB97M-V_Gibbs_energy_at_1_bar_kJ_per_mol": {"298 K": 277, "500 K": 245, "700 K": 214}, "D3(BJ)_dispersion's_part_of_PBE0's_value_kJ_per_mol": 14.1}, "the_broken_bond_in_PBE0-D3(BJ)": {"ligand": "nacnac", "binds": "by 2 of its 2 possible donor atoms", "distances_Å": {"In–N": [2.258, 2.258]}, "sum_of_those_bonds'_orders": 1.12, "ligand's_intrinsic_charge_e": -0.31, "ligand's_Bader_charge_e": -0.62, "electronic_energy_to_part_the_unrelaxed_fragments_kJ_per_mol": 387, "their_relaxation_afterwards_kJ_per_mol": {"the rest": 0, "the ligand": -42}}, "ceilings_on_the_rate": {"method": "A rough ceiling, as no path was searched: the equilibrium constant, times the rate at which the two products would rejoin if every collision of hard spheres 5 Å across did so, and at most kT/h. A barrier to rejoining, a change of spin or the need to line up makes the real rate lower, perhaps by powers of ten. It's the forward rate alone, in the high-pressure limit, so a small molecule at a reactor's pressure can be far slower, and a surface far faster. The rates aren't checked against measurements, and an error of 10 kJ/mol changes one 8-fold at 300 °C. The methods share their entropies, whose error can be tenfold too, and isn't in the spread.", "200 °C": {"log10_of_the_rate_per_s": {"ωB97M-V": -17.8, "PBE0-D3(BJ)": -17.5, "r²SCAN-D4": -17.9, "ωB97M(2)": -19.3, "CCSD(T)": -18.3}, "spread_across_methods_in_powers_of_ten": 1.8, "in_ωB97M-V": {"set_by": "the products' parting", "ΔH_kJ_per_mol": 325, "log10_of_the_prefactor_of_exp(−ΔH/RT)_per_s": 18.0}}, "300 °C": {"log10_of_the_rate_per_s": {"ωB97M-V": -11.6, "PBE0-D3(BJ)": -11.4, "r²SCAN-D4": -11.7, "ωB97M(2)": -12.9, "CCSD(T)": -12.1}, "spread_across_methods_in_powers_of_ten": 1.5, "in_ωB97M-V": {"set_by": "the products' parting", "ΔH_kJ_per_mol": 325, "log10_of_the_prefactor_of_exp(−ΔH/RT)_per_s": 18.0}}, "400 °C": {"log10_of_the_rate_per_s": {"ωB97M-V": -7.3, "PBE0-D3(BJ)": -7.1, "r²SCAN-D4": -7.3, "ωB97M(2)": -8.4, "CCSD(T)": -7.6}, "spread_across_methods_in_powers_of_ten": 1.3, "in_ωB97M-V": {"set_by": "the products' parting", "ΔH_kJ_per_mol": 325, "log10_of_the_prefactor_of_exp(−ΔH/RT)_per_s": 17.9}}}, "species": [{"species": "In(nacnac)", "name": "(N,N'-dimethyl-2,4-pentanediiminato)indium", "formula": "C7H13InN2", "spin": "singlet", "spins_tried": ["singlet", "triplet"], "starts_relaxed": {"by the learned potential": 30, "by DFT, until clearly higher": 2}, "in_PBE0-D3(BJ)": {"bonds_to_the_centre": [{"ligand": "nacnac", "count": 1, "binds": "by 2 of its 2 possible donor atoms", "distances_Å": {"In–N": [2.258, 2.258]}, "sum_of_those_bonds'_orders": 1.12, "ligand's_intrinsic_charge_e": -0.31}], "angles_degrees": {"N–In–N": [84]}, "centre's_charge_e": {"intrinsic": 0.31, "Bader": 0.62}, "dipole_moment_D": 2.07, "highest_filled_level_eV": -5.49, "orbital_gap_eV": 4.69, "zero_point_energy_kJ_per_mol": 507.1, "entropy_at_298_K_J_per_mol_K": 450, "strongest_harmonic_infrared_bands_[cm⁻¹,km/mol]": [[1423, 220], [1532, 283], [1587, 236], [1621, 350], [3006, 160]], "atoms_Å": "In 0.000 0.000 0.000; C -3.309 -0.205 -3.232; C -2.187 -0.613 -2.315; N -1.673 0.281 -1.491; C -2.213 1.624 -1.504; C -1.770 -1.946 -2.415; C -0.770 -2.639 -1.720; C -0.594 -4.087 -2.093; N 0.004 -2.117 -0.787; C 0.995 -2.964 -0.158; H -3.633 -1.038 -3.852; H -4.167 0.155 -2.660; H -2.999 0.613 -3.886; H -2.099 2.116 -2.476; H -1.680 2.231 -0.769; H -3.276 1.655 -1.241; H -2.305 -2.535 -3.146; H -1.294 -4.381 -2.871; H 0.421 -4.276 -2.452; H -0.748 -4.734 -1.226; H 1.729 -3.356 -0.871; H 1.544 -2.380 0.584; H 0.551 -3.818 0.364"}}, {"species": "In", "name": "indium atom", "formula": "In", "spin": "doublet", "⟨S²⟩_in_ωB97M-V": 0.753, "spins_tried": ["doublet", "quartet"], "in_PBE0-D3(BJ)": {"centre's_intrinsic_spin_population": 1.0, "dipole_moment_D": 0.0, "highest_filled_level_eV": -3.6, "orbital_gap_eV": 1.68, "zero_point_energy_kJ_per_mol": 0.0, "entropy_at_298_K_J_per_mol_K": 174, "atoms_Å": "In 0.000 0.000 0.000"}}, {"species": "nacnac", "name": "the neutral radical of the N,N'-dimethyl-2,4-pentanediiminato ligand", "formula": "C7H13N2", "smiles": "C[N]C(C)=CC(C)=NC", "spin": "doublet", "⟨S²⟩_in_ωB97M-V": 0.799}], "run_times": ["search over shapes, conformers and spins, with the learned potential OrbMol-v2, 2 runs (22 to 23 atoms): 84 to 151 s each on 4 vCPUs (AMD EPYC).", "PBE0-D3(BJ) relaxations and vibrations, in the DFT code, 2 runs (22 to 23 atoms): 94 to 350 s each on 8 vCPUs (AMD EPYC).", "single points in four functionals, with PBE0's charges and bond orders, in the DFT code, 2 runs (22 to 23 atoms): 58 to 256 s each on 8 vCPUs (AMD EPYC).", "PBE0-D3(BJ) relaxations and vibrations, in the DFT code (1 atoms): 20 s on 4 vCPUs (AMD EPYC).", "single points in four functionals, with PBE0's charges and bond orders, in the DFT code (1 atoms): 30 s on 4 vCPUs (AMD EPYC).", "PBE0 single points without and with spin–orbit coupling, in the DFT code, 2 runs (22 to 23 atoms): 29 to 46 s each on 8 vCPUs (AMD EPYC).", "CCSD(T) in a triple-zeta basis, and MP2 in a quadruple-zeta one, in the DFT code (23 atoms): 26 s on one H200.", "PBE0 single points without and with spin–orbit coupling, in the DFT code (1 atoms): 10 s on 4 vCPUs (AMD EPYC).", "CCSD(T) in a triple-zeta basis, and MP2 in a quadruple-zeta one, in the DFT code (1 atoms): 14 s on 4 vCPUs (AMD EPYC).", "CCSD(T) in a triple-zeta basis, and MP2 in a quadruple-zeta one, in the DFT code (22 atoms): 49 s on one H100.", "PBE0-D3(BJ) single points of the two unrelaxed fragments, in the DFT code (1 atoms): 9 s on 8 vCPUs (AMD EPYC)."]}